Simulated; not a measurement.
{"formula": "La8CoZn2", "space_group": "C2/m", "property": "orbital make-up of the electronic states", "method": {"name": "r²SCAN, with Löwdin's projections of the states", "program": "our DFT code", "known_error": "In our tests on 61 crystals, our DFT code and VASP agreed within 0.05 eV on a centre and 1 point on a share nine times in ten, but another choice of orbitals often changes a share by 10 to 60% of itself, and typically moves a centre by 0.1 eV, or by 0.3 for an early metal's d and 0.7 for a metal's p."}, "notes": ["Our DFT code projects the states on free atoms' orbitals, made orthogonal by Löwdin's method, and our own script averages over energy, so counts and shares are approximate.", "A shell's centre is the mean energy of the middle 80% of its filled states, over all its element's atoms, and its marks are the means around their 10% and 90% points. Its count includes its share of the bonds, so a formally empty shell has one too.", "In our tests against measurement (in arXiv:1505.05245 and arXiv:2007.11150), r²SCAN put the d states of Zn and Cd 1.6 to 3.2 eV too high.", "Energies are from the Fermi level, and states are counted down to −12 eV, or −17 for La 5d and Zn 3d. A shell may have gaps between its marks, so its centre is a mean and needn't be a level. Weight in a distant band can pull a mark far out, and the centre too.", "Densities of states are of both spins, and are converged to about 5%, except beside narrow peaks and in dips. Those at the Fermi level are averaged over about 0.1 eV, so beside a steep edge they take in its tail.", "The rest of the states lies in shells that aren't named, such as most elements' outer s, or in no orbital, as between the atoms. Most metals' empty p shells aren't projected on, so their neighbours' counts and shares take in part of that weight.", "The d shell of La is wide enough to take in part of the neighbours' states, so its weight in the filled states and at the Fermi level can be too high.", "The f shell of La is empty in the free atom, so its count is mixed in from other states, and its weight in the filled states and at the Fermi level depends much on the projection.", "The remaining notes are on the crystal's structure and ground state.", "r²SCAN puts the magnetic metals Cr, Fe and Co too low in energy beside many of their compounds, so one that has been made can seem unstable, most of all where that element is among its competing phases.", "r²SCAN can give a metal moments that are too large, or that the real one lacks, and can choose the wrong order."], "values": {"filled_shells": {"La 5d": {"electrons_per_atom": 2.4, "centre_eV": -1.18, "lower_mark_eV": -3.2, "upper_mark_eV": -0.2}, "La 4f": {"electrons_per_atom": 0.1, "centre_eV": -0.83, "lower_mark_eV": -2.6, "upper_mark_eV": -0.1}, "Co 3d": {"electrons_per_atom": 7.8, "centre_eV": -1.95, "lower_mark_eV": -2.9, "upper_mark_eV": -0.9}, "Zn 3d": {"electrons_per_atom": 9.9, "centre_eV": -7.07, "lower_mark_eV": -7.1, "upper_mark_eV": -7.0}}, "states_at_the_fermi_level_per_eV_per_atom": 0.9, "mean_states_per_eV_per_atom_in_ranges_from_the_fermi_level": {"−1.5 to 0 eV": 1.21, "−0.3 to 0 eV": 1.0, "0 to 0.3 eV": 0.95, "0 to 1.5 eV": 1.46}, "shares_at_the_fermi_level_percent": {"La 5d": 73, "La 4f": 9, "Co 3d": 4, "the rest": 14}, "states_at_the_fermi_level_per_eV_per_atom_of_its_element": {"La 5d": 0.9, "La 4f": 0.11, "Co 3d": 0.43, "Zn 3d": 0.017}}, "structure": {"cell": {"a": 18.698, "b": 5.259, "c": 6.904, "beta": 101.78}, "sites": [["La", "4i", 0.088, 0, 0.4385], ["La", "4i", 0.1579, 0, 0.9534], ["La", "4i", 0.2976, 0, 0.6953], ["La", "4i", 0.4738, 0, 0.2008], ["Co", "2a", 0, 0, 0], ["Zn", "4i", 0.3085, 0, 0.2624]], "relaxed_in": "r²SCAN", "starting_structure": "a calculated one from the Alexandria database"}, "ground_state": {"method": "r²SCAN", "program": "our DFT code", "energy_above_hull_meV_per_atom": 45, "magnetic_order": "antiferromagnetic"}, "notes_on_the_results": {"notes": ["Within 1.5 eV of the Fermi level the density of states, per eV and atom and averaged over about 0.1 eV, is highest (2.26) at the upper end of that range. Within 1.5 eV of the Fermi level it is lowest (0.88) at +0.05 eV."]}, "run_times": {"this_property": ["Our DFT code, r²SCAN single point with density of states (22 atoms, 96 k-points, 490-point k-mesh for the density of states, spin-polarised): 6.5 min on 16 vCPUs (AMD EPYC)."]}}